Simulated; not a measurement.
{"material": "amorphous Sn₁₃Sb₈Te₇₉", "nominal_atomic_percent": {"Sb": 8.0, "Sn": 13.0, "Te": 79.0}, "how_its_cells_were_made": "A learned potential (a NEP) cooled 6 melts of about 100 atoms (starting temperature 1200 K) at 0.7 to 2.1 K/ps, under 0.3 GPa, and another, PET-MAD, annealed them. VASP, in r²SCAN+rVV10 without spin, then relaxed each glass's atoms and volume at 0 K. The melts were cooled under a load, which was chosen to bring six trial glasses near their measured densities. So fast a quench leaves more disorder than a real glass has, and the composition may really crystallise or unmix.", "cell": "Number 4 of 6. One cell's values scatter about the glass's.", "atoms_in_the_cell": {"Sb": 8, "Sn": 13, "Te": 79}, "structure": {"method": "A learned potential's quench, last relaxed in r²SCAN+rVV10 by our DFT code.", "cubic_cell_side_angstrom": 15.214, "positions_angstrom": {"Sb": [[9.65, 4.89, 12.4], [2.93, 3.26, 12.12], [9.39, 4.81, 1.32], [2.38, 11.07, 1.71], [6.01, 13.04, 5.66], [4.96, 0.18, 10.51], [6.18, 1.48, 3.43], [13.1, 11.37, 14.52]], "Sn": [[13.36, 5.31, 8.62], [3.47, 7.5, 0.33], [0.57, 8.77, 7.69], [13.9, 0.08, 5.36], [4.46, 11.68, 12.0], [12.9, 11.4, 6.55], [10.98, 1.94, 7.57], [1.84, 12.49, 6.51], [4.27, 9.95, 8.24], [13.34, 4.39, 3.53], [5.54, 4.16, 8.82], [2.61, 0.86, 4.72], [5.9, 4.55, 14.1]], "Te": [[12.01, 11.61, 3.21], [0.62, 13.71, 1.38], [10.48, 4.29, 9.26], [14.35, 8.77, 15.02], [9.21, 10.57, 6.69], [0.98, 6.05, 11.47], [1.89, 14.16, 14.02], [11.49, 14.46, 3.05], [6.74, 9.56, 9.56], [9.22, 8.89, 11.39], [6.14, 6.87, 5.93], [7.28, 14.11, 2.95], [6.84, 13.38, 11.61], [7.9, 11.98, 8.82], [4.53, 9.34, 2.46], [10.54, 5.65, 5.72], [5.38, 8.78, 13.55], [1.64, 9.75, 14.48], [9.29, 13.69, 15.12], [11.55, 14.09, 13.6], [14.73, 0.71, 10.45], [2.86, 5.77, 4.47], [6.5, 10.46, 0.55], [7.29, 6.62, 2.68], [12.98, 10.45, 11.79], [9.4, 3.14, 5.13], [14.78, 12.49, 4.56], [11.56, 7.06, 11.71], [9.85, 7.96, 4.14], [7.36, 2.55, 0.47], [10.33, 14.73, 11.11], [4.3, 12.84, 8.12], [2.53, 13.81, 10.93], [2.44, 3.53, 0.06], [8.81, 1.88, 13.42], [1.45, 3.58, 5.46], [13.48, 3.12, 6.63], [0.39, 9.5, 3.41], [3.81, 1.16, 1.98], [8.62, 6.09, 8.25], [9.39, 14.42, 4.91], [10.67, 11.25, 10.46], [5.73, 4.05, 5.94], [12.11, 1.7, 10.67], [5.14, 1.01, 6.12], [11.14, 2.46, 3.02], [4.2, 12.59, 14.88], [8.3, 6.37, 14.43], [4.49, 6.87, 8.17], [3.78, 7.39, 11.45], [1.07, 6.86, 2.64], [13.54, 8.39, 5.91], [7.46, 2.26, 10.06], [8.68, 11.29, 13.77], [11.3, 3.32, 14.51], [0.48, 1.92, 12.77], [15.17, 11.49, 8.62], [11.75, 14.34, 7.18], [3.61, 13.08, 4.16], [3.12, 2.62, 9.26], [15.16, 2.0, 3.05], [5.05, 5.23, 1.62], [13.87, 0.45, 1.01], [8.55, 0.46, 8.34], [12.26, 7.94, 8.45], [2.67, 9.55, 5.88], [13.58, 4.81, 11.45], [2.32, 9.55, 10.34], [10.43, 9.43, 15.16], [15.06, 12.48, 12.69], [9.51, 10.52, 2.35], [11.59, 6.87, 1.96], [7.4, 6.27, 10.83], [7.09, 10.45, 4.9], [1.02, 0.01, 7.18], [1.1, 5.84, 14.4], [4.73, 1.27, 13.1], [0.92, 5.95, 8.24], [13.38, 4.99, 0.44]]}}, "density": {"method": "The volume that VASP's r²SCAN+rVV10 gave after the learned potential's quench.", "known_error": "It was about 4% under the measured density in 32 chalcogenide glasses and films.", "g_per_cm3": 5.94}, "thermal_conductivity": {"method": "Calculated by the harmonic theory of Allen and Feldman, in r²SCAN+rVV10 without spin, by our plane-wave PAW DFT code. That relaxed the cell's atoms again at its volume, to 0.003 eV/Å, and found its force constants by perturbation theory, at 300 eV and Γ. They were interpolated to 4×4×4 wavevectors. The long-ranged forces of the Born charges are left out in this cell, where the filled and empty levels at that k-point, which may be a defect's, lie within 0.5 eV, and the levels there are smeared by 0.05 eV. A mode's diffusivity sums its couplings to the others by the heat flux, and we gave that sum's delta function a Gaussian's standard deviation of 0.26 meV, which is four spacings of the lower half of the modes. The modes have Bose–Einstein statistics, and the structure is frozen at every temperature. Anharmonicity, the long free paths of sound waves, any electrons' heat and a film's interfaces are left out.", "known_error": "It usually reads low, and it failed its check on changes. For about 35 chalcogenide glasses and films at room temperature, it gave a median of about 0.75 of the measured value, and 0.6 to 1.15 for eight in ten. Most bulk selenides read about 0.7, as did Ge₂Sb₂Te₅, the best-measured film, while one laboratory's films and two Te-rich glasses mostly read high. It followed the changes among bulk Ge–Ga–Se glasses, but among like tellurides it did worse than assuming none. Other temperatures are unchecked, and many such glasses soften or crystallise below 600 K.", "cautions": ["Some of these results are doubtful; see the notes after them."], "at_300_k_w_per_m_k": 0.174, "along_x_y_and_z_at_300_k_w_per_m_k": [0.174, 0.205, 0.143], "by_temperature_w_per_m_k": {"100 K": 0.164, "150 K": 0.17, "200 K": 0.172, "250 K": 0.173, "300 K": 0.174, "400 K": 0.174, "500 K": 0.175, "600 K": 0.175}, "notes_on_the_results": {"cautions": ["In this cell, some interpolated modes away from Γ are imaginary, and are left out.", "In this cell, halving or doubling the Gaussian changes the value at 300 K by 14%.", "In this cell, halving or doubling the Gaussian changes the value at 100 K by 15%."]}}, "notes_on_the_results": {"remarks": ["2 of the 6 melts showed Bragg peaks at first, and ended amorphous only when cooled again, faster."]}, "run_times": ["r²SCAN+rVV10 relaxation, perturbation theory and Allen–Feldman sums in our DFT code (100 atoms): 3,064 s on 16 vCPUs (AMD EPYC)."]}